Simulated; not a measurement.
{"formula": "Ca2MnAlO6", "space_group": "P2_1/c", "property": "magnetic moments under pressure", "method": {"name": "r²SCAN+U (U = 1.7 eV on Mn), from cells of slightly less and more volume with the shape and atoms relaxed, at 0 K", "program": "dft", "known_error": "In our tests of r²SCAN on three strongly magnetic metals, the net moment's fall with pressure was within 12% of the measured one in two of them, but three times too small in YFe₂, and in 29 crystals whose d ln m/d ln V was 1 or more, another meta-GGA found no magnetic order in half, and typically differed by a factor of two in the rest."}, "notes": ["The remaining notes are on the crystal's structure and ground state.", "r²SCAN+U can choose the wrong magnetic order, or give one to a crystal that really has none."], "caution": "The crystal's structure or ground state is in some doubt; see the notes after the results.", "structure": {"cell": {"a": 5.263, "b": 5.261, "c": 9.117, "beta": 125.25}, "sites": [["Ca", "4e", 0.2528, 0.017, 0.7501], ["Mn", "2a", 0, 0, 0], ["Al", "2d", 0.5, 0, 0.5], ["O", "4e", 0.2045, 0.0053, 0.25], ["O", "4e", 0.2488, 0.7259, 0.0233], ["O", "4e", 0.2977, 0.226, 0.0234]], "relaxed_in": "r²SCAN+U (U = 1.7 eV on Mn)", "starting_structure": "a calculated one from the Alexandria database"}, "values": {"log_moment_slope_with_log_volume": 0.13, "hydrostatic_bulk_modulus_GPa": 187}, "ground_state": {"method": "r²SCAN+U", "program": "dft", "energy_above_hull_meV_per_atom": 60, "magnetic_order": "ferromagnetic"}, "notes_on_the_results": {"notes": ["With 2% less and more volume (steps of 0.02 in ln V), and the shape and atoms relaxed, in the same magnetic order, the pressure changes by +3.90 and −3.58 GPa, which is a bulk modulus of 187 GPa. Each 1% of volume changes a by 0.31%, b by 0.35% and c by 0.33%, and the angles too.", "The integral of the spin density's size, which is 0.42 μB per atom, changes by −0.26% when squeezed and by +0.28% when stretched, so d ln m/d ln V is 0.13. The net moment doesn't change.", "The remaining notes are on the crystal's structure and ground state.", "The crystal comes out as a metal with its U, which suits insulators: a U favours moments, and an order of charges or orbitals that would open a gap can be missed."]}, "run_times": {"this_property": ["r²SCAN+U relaxation in a fixed cell, 7 runs (20 atoms, 420 k-points, spin-polarised): from 37 s (2 steps) to 66 s (4 steps) on 16 vCPUs (AMD EPYC), summing to 6.0 min."]}}